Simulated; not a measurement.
{"step": "CHCCHCHCCH* → CHCCHCHC* + CH*", "face": "W(110)", "about": "Part of a network of reactions for the thermal atomic layer deposition of W on itself. The slab was cut from the crystal at rev-vdW-DF2's lattice (a = 3.172 Å), and is 6.7 Å thick, with its lowest 50% of atoms held. In rev-vdW-DF2's tests of this slab with Cl, CO and an adatom, a finer k-mesh than the energies' moved an energy of adsorption by up to 0.04 eV (2.1%), a wider cell (where the site was the same) by 0.010 eV (0.5%), and more held layers by 0.02 eV (0.8%), where the percentages are of those energies' mean size.", "method": "Plane-wave PAW DFT in our DFT code. rev-vdW-DF2 made the structures and vibrations, from starts that learned potentials proposed, and r²SCAN+rVV10, optB88-vdW and RPBE are single points on those structures. optB88-vdW is close kin to rev-vdW-DF2, so their agreement shows little, and RPBE has no dispersion, so it binds large fragments too weakly. A star marks what is adsorbed. Each fragment is alone in its cell on a clean face, where a film that grows is crowded and rough. Energies are electronic, with no zero-point energy unless they say so. The slab is W64, with its lowest 32 atoms held, in a cell of 1.14 nm² by 22.5 Å, with a dipole correction. Its k-mesh is 3×3 for structures and 3×3 for energies, which are extrapolated from a Gaussian smearing of 0.2 eV. Each energy had a search for lower electronic states. rev-vdW-DF2's also tested for a magnet, and the other methods have spin only where it found one. Wavenumbers are with the slab held still, so by the reduced mass the stretch of a bond to one of its atoms is too low, by up to about half where that atom is much the lighter. Reactants and products are each at their lowest found, and apart, from runs that aren't among those timed here. Free molecules and solids were relaxed in rev-vdW-DF2 too, in cells and meshes of their own, and each method has one cutoff for them and the slab. Atoms count as bonded within 1.22 times the sum of their covalent radii plus 0.1 Å, and hollows of different stacking aren't told apart.", "search": "The learned potential PET-MAD began 18 scans and 40 guesses with the bonds half made, and refined the lowest, which it also tried at 24 other places. Another learned potential climbed from 32 copies of the lowest tops. DFT tried 1 of the lowest paths, and a lower one may exist. Moves between sites and conformers are taken to be faster than the step. One calculator jumped between all these structures, which is the likely cause of any warning on its trajectory's energy.", "known_errors": ["Against 15 barriers of small molecules on Ru, Rh, Ir and NiAl, derived from measurements (three are those of functionals that match molecular beams, one of them RPBE), the mean absolute error was 0.41 eV (46% of the mean size) in rev-vdW-DF2, 0.50 (55%) in r²SCAN+rVV10, 0.35 (39%) in optB88-vdW and 0.16 (18%) in RPBE. On average rev-vdW-DF2 put the 7 from the gas 0.56 eV (77%) too low, the 5 splittings on the surface 0.29 eV (31%) too low and the 3 recombinations 0.28 eV (22%) too high. In rev-vdW-DF2, 29 differences between them of over 0.2 eV (0.87 on average) were 58% off, and 86% had the right sign. So rev-vdW-DF2 missed our pass mark (0.2 eV and 25%, with differences under 50% off and 85% right in sign). RPBE met it. Trends between faces are barely tested. No measured case had a halogen, a precursor or a large ligand, or was on Mo or a silicide.", "A random 162 steps were searched again on PET-MAD alone, about three times as hard and from another seed. In rev-vdW-DF2 its top was over 0.1 eV lower (about 14% of a typical barrier) in 24, and that much higher in 11. Only 10 of the lower ones were converged saddles that lead to the products, and those were at most 0.5 eV lower.", "As a test of the program alone, VASP made r²SCAN+rVV10 single points on the same structures for 1099 steps of smaller fragments without spin. Its barriers differed from our DFT code's by a mean 0.004 eV (0.6% of their mean size), and by at most 0.03."], "outcome": "The top is a saddle that was converged on DFT's forces, with a negative curvature along its mode. DFT relaxations from its two sides gave the structures before and after it. Those could stop at 0.05 eV/Å, so either may be a shelf and no true minimum.", "top_above_the_reactants_eV": {"rev-vdW-DF2": 1.0, "r²SCAN+rVV10": 0.99, "optB88-vdW": 1.05, "RPBE": 1.13, "range": "0.14 eV, 13% of their mean size (0.06 eV without RPBE)"}, "top_above_the_free_molecule_eV": {"rev-vdW-DF2": -7.62, "r²SCAN+rVV10": -8.47, "optB88-vdW": -7.19, "RPBE": -5.92, "range": "2.55 eV, 35% of their mean size (1.28 eV without RPBE)", "signs": "agree"}, "reaction_energy_eV": {"rev-vdW-DF2": -0.09, "r²SCAN+rVV10": -0.24, "optB88-vdW": -0.05, "RPBE": -0.01, "range": "0.23 eV, of values near zero (0.19 eV without RPBE)", "signs": "too near zero to tell"}, "rates": {"about": "By transition-state theory, at kT/h over the highest in free energy of the top and the two sides, with no tunnelling, diffusion or count of equivalent paths. Where two fragments meet, a constant is per site, and is to be multiplied by both coverages. The adsorbate's atoms vibrate harmonically on a rigid slab, with imaginary modes and those under 50 cm⁻¹ raised to that, which understates the entropy of what is loosely bound.", "°C": [200, 300, 400], "forward": {"rev-vdW-DF2_zero_point_change_to_the_top_eV": -0.07, "rev-vdW-DF2_prefactor_over_the_top_at_300_°C_per_s": "9.4e+12", "log10_rate_constant_per_s": {"rev-vdW-DF2": [3.0, 4.8, 6.1], "r²SCAN+rVV10": [3.1, 4.9, 6.1], "optB88-vdW": [2.4, 4.3, 5.7], "RPBE": [1.5, 3.6, 5.0], "range": [1.6, 1.3, 1.1], "range_without_RPBE": [0.7, 0.6, 0.4]}}, "backward": {"rev-vdW-DF2_zero_point_change_to_the_top_eV": -0.01, "rev-vdW-DF2_prefactor_over_the_top_at_300_°C_per_s": "6.4e+12", "log10_rate_constant_per_s": {"rev-vdW-DF2": [1.4, 3.4, 4.8], "r²SCAN+rVV10": [-0.1, 2.1, 3.7], "optB88-vdW": [1.2, 3.3, 4.7], "RPBE": [0.7, 2.8, 4.3], "range": [1.5, 1.3, 1.1], "range_without_RPBE": [1.5, 1.3, 1.1]}}, "from_the_gas": {"about": "Of an ideal gas that is trapped at every collision, and then either leaves or takes this step, on 15 sites a nm².", "collisions_per_site_and_s_at_10_Pa": [9300.0, 8400.0, 7800.0], "log10_chance_per_collision": {"rev-vdW-DF2": [0.0, 0.0, 0.0], "r²SCAN+rVV10": [0.0, 0.0, 0.0], "optB88-vdW": [0.0, 0.0, 0.0], "RPBE": [0.0, 0.0, 0.0], "range": [0.0, 0.0, 0.0], "range_without_RPBE": [0.0, 0.0, 0.0]}}}, "in_rev-vdW-DF2": {"apart": {"CHCCHCHCCH*": "C to 3 W (×4)", "CH*": "C to 4 W", "CHCCHCHC*": "C to 3 W (×3); C to 1 W (×2)"}, "along_the_path": {"before": {"eV_against_the_top_on_the_structures_mesh": -0.61, "parting_C1–C3_Å": 1.47, "bonded": "C to 3 W (×4); C to 1 W (×2)"}, "top": {"eV_against_the_top_on_the_structures_mesh": 0.0, "parting_C1–C3_Å": 2.05, "bonded": "C to 4 W; C to 3 W (×3); C to 1 W (×2)"}, "after": {"eV_against_the_top_on_the_structures_mesh": -0.56, "parting_C1–C3_Å": 2.86, "bonded": "C to 3 W (×4); C to 1 W (×2)"}}, "at_the_top": {"bonds_to_the_slab_Å": {"C1–W(s)": [2.11, 2.15, 2.56, 2.61], "C3–W(s)": [2.03, 2.21, 2.29], "C4–W(s)": [2.48], "C6–W(s)": [2.44], "C8–W(s)": [2.17, 2.21, 2.39], "C9–W(s)": [2.15, 2.31, 2.37]}, "own_bonds_Å": {"C3–C4": 1.43, "C4–C6": 1.4, "C6–C8": 1.44, "C8–C9": 1.43}, "bader_charge_e": -2.77, "bader_charges_e": {"C1": -0.86, "C3": -0.76, "C4": -0.07, "C6": -0.07, "C8": -0.63, "C9": -0.63}, "work_function_eV": {"clean": 5.02, "with_it": 4.32}, "d_band_centre_of_the_bonded_atoms_when_clean_eV": 0.0, "largest_move_of_a_slab_atom_Å": 0.14, "wavenumbers_cm-1": "359i 184 210 268 300 322 377 395 435 447 481 552 572 694 698 778 791 867 890 933 1056 1108 1196 1280 1367 1393 2947 3007 3034 3049", "structure_Å": "C1 0.00 0.00 1.37; H2 0.01 -0.09 2.47; C3 -0.46 2.00 1.41; C4 0.05 2.87 2.42; H5 0.89 2.57 3.05; C6 -0.42 4.19 2.51; H7 0.06 4.89 3.21; C8 -1.38 4.69 1.55; C9 -2.43 5.65 1.59; H10 -2.81 5.94 2.58; W(s) -0.93 -1.33 0.03; W(s) -1.83 1.27 0.10; W(s) 1.84 -1.31 0.05; W(s) 1.06 1.25 -0.02; W(s) 0.05 3.84 0.14; W(s) -2.80 3.87 0.07; W(s) -0.92 6.50 0.07; W(s) -3.68 6.47 0.04"}}, "notes": ["No barrier was sought between the gas and its adsorbed state."], "run_times": ["a search for a fragment's poses with the learned potential PET-MAD (74 atoms): 817 s on 16 vCPUs (Intel Xeon).", "a search for a step's saddles with the learned potential PET-MAD (74 atoms): 378 s on 16 vCPUs (Intel Xeon).", "rev-vdW-DF2 search for a saddle and its ends in our DFT code, with the learned potential PET-MAD choosing the steps (74 atoms): 676 s on 16 vCPUs (Intel Xeon).", "rev-vdW-DF2 relaxation of a slab in our DFT code (64 atoms): 78 s on 16 vCPUs (Intel Xeon).", "rev-vdW-DF2 single point on a slab in our DFT code, with a search for lower electronic states, 3 runs (64 to 74 atoms): 35 to 607 s each on 16 vCPUs (AMD EPYC, Intel Xeon).", "r²SCAN+rVV10 single point on a slab in our DFT code, with a search for lower electronic states, 2 runs (64 to 74 atoms): 196 to 545 s each on 16 vCPUs (Intel Xeon).", "optB88-vdW single point on a slab in our DFT code, with a search for lower electronic states, 2 runs (64 to 74 atoms): 75 to 158 s each on 16 vCPUs (AMD EPYC, Intel Xeon).", "RPBE single point on a slab in our DFT code, with a search for lower electronic states, 2 runs (64 to 74 atoms): 36 to 99 s each on 16 vCPUs (AMD EPYC, Intel Xeon).", "searches for saddles and their ends with a learned potential, and not DFT (74 atoms): 13 s on one shared H100.", "rev-vdW-DF2 force constants of an adsorbate by finite differences in our DFT code, 2 runs (74 atoms): 673 to 1,058 s each on 16 vCPUs (AMD EPYC)."]}